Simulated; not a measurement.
{"title": "The residual resistivity of NiSi2 (fluorite) with Cl on sites of Si, 5.8 for each 100 of all its sites, which is 9% of its Si sites", "composition, at.%": {"Ni": 33.3, "Si": 60.9, "Cl": 5.8}, "the perfect crystal": "NiSi2 (fluorite), Fm-3m (225)", "series": ["The residual resistivity of NiSi2 (fluorite) with Cl on sites of Si", "The residual resistivity of NiSi2 (fluorite) with defects, about 6 for each 100 of all the crystal's sites", "The residual resistivity of silicides with Cl on sites of Si, about 6 for each 100 of all the crystal's sites"], "method": "The Kubo–Greenwood formula, summed by our own script on the levels and velocities of plane-wave PAW DFT in VASP 6.6.1, in r²SCAN, PBEsol and LDA, all on structures that PBEsol relaxed at 400 eV on 2×2×2 k-points. Each method has one self-consistent run on each cell, on 8 other inequivalent k-points, at 400 eV, with a Gaussian smearing of 0.1 eV and the PBE PAW datasets Si, Cl and Ni. These cells have no spin, since PBEsol, begun with parallel moments, had kept none over 0.15 μB by the end of its relaxation, though its iterations can lose weak ones. A periodic cell conducts perfectly by itself, so each one's conductivity, as a mean over directions, was summed with an added scattering rate η of 0.1 to 0.5 eV (a Lorentzian's half width), and fitted to 1/(ρ + aη) + cη. The result is the cells' mean ρ, and the extrapolation is our own. The atoms are at rest, so it leaves out phonons, as well as grain boundaries, surfaces, spin–orbit coupling and localisation beyond the cell.", "structures found by": "Three supercells of different shapes each had 69 Ni and 138 Si sites. In each, 12 random Si atoms were replaced by Cl. Each cell was shaken and relaxed on the learned potential PET-MAD, and PBEsol then relaxed its atoms and its cell. The disorder is frozen in, and wasn't annealed. We didn't calculate whether the crystal would hold so much, or would hold it in this form, so a real film may instead have other defects, clusters or a second phase.", "our tests": "We compared about 680 of our results with about 3 defects for each 100 sites, in PBEsol, with the dilute limit by another method and program, which they needn't match exactly. In hosts with ample carriers, about 530 defects with no spin gave a median of 0.99 times that limit, with four fifths between 0.78 and 1.22 times, and all between 0.3 and 2.5. Another 70 weak scatterers, whose limit is under 5 µΩ·cm, gave 0.8 to 2.3 times, and 34 that were run with spin 0.2 to 1.9. In semimetals and other hosts with few carriers, 46 gave 0.1 to 3.3 times. That leaves out the cases that we call unresolved and ten whose guests lay in another place, and no larger amount was compared. The functionals share these errors, so their spread is no bound on them.", "lab check": "This method narrowly passed its lab check on crystals. r²SCAN (or PBEsol, for three with moments) was off by a factor of 1.32 on average, where our limit for passing is 1.35, against the measured residual resistivities of 21 crystals with 2 to 26% of vacancies or solutes. It gave 0.6 to 1.3 times the measured value, but 3.5 times for one nitride whose perfect crystal is unstable. It put in the right order all ten pairs that differ only in amount, and whose measured values differ by over 20%. None had interstitials or exchanged atoms, and none was of NiAl, TiN, Ru, Mo, Rh or Ir.", "doubts": ["Some of these results are doubtful; see the notes after them."], "results": {"r²SCAN": {"the residual resistivity, in µΩ·cm": 136, "the same from each cell alone, µΩ·cm": [129, 134, 144], "the same from η of 0.2 to 0.6 eV, µΩ·cm": 140, "the same for the perfect crystal, which should give zero, µΩ·cm": 1.5, "states at the Fermi level, per eV and atom": 0.26, "the perfect crystal's states there": 0.26}, "PBEsol": {"the residual resistivity, in µΩ·cm": 119, "the same from each cell alone, µΩ·cm": [121, 117, 118], "the same from η of 0.2 to 0.6 eV, µΩ·cm": 122, "the same for the perfect crystal, which should give zero, µΩ·cm": 0.9, "states at the Fermi level, per eV and atom": 0.29, "the perfect crystal's states there": 0.31}, "LDA": {"the residual resistivity, in µΩ·cm": 115, "the same from each cell alone, µΩ·cm": [119, 113, 112], "the same from η of 0.2 to 0.6 eV, µΩ·cm": 118, "the same for the perfect crystal, which should give zero, µΩ·cm": 0.8, "states at the Fermi level, per eV and atom": 0.29, "the perfect crystal's states there": 0.31}}, "the methods' range, as % of their mean": 17, "the resistivity over the number of defects for each 100 of all the sites, µΩ·cm": {"r²SCAN": 23, "PBEsol": 21, "LDA": 20}, "each element's rough share of the states at the Fermi level within the atoms' spheres, in r²SCAN, %": {"Ni": 66, "Si": 31, "Cl": 4}, "the relaxed cells, in PBEsol": {"density, g/cm³": 4.73, "the perfect crystal's density, g/cm³": 4.87, "swelling over the perfect crystal with as many sites, % by volume (unsure by 0.5 points or more)": 4.0, "the largest principal strain of any cell against the perfect crystal, at equal volumes, % (unsure by up to 2 points)": 0.9, "rms move of the atoms from their sites, Å": 0.31, "shortest and typical distance from an atom of the first element to the nearest of the second, Å": {"Cl–Cl": [2.82, 3.06], "Cl–Ni": [2.15, 2.25], "Cl–Si": [2.13, 2.29], "Ni–Ni": [3.02, 3.67], "Ni–Si": [2.16, 2.28], "Si–Si": [2.35, 2.61]}}, "the first cell": {"vectors, Å": [[5.515, -8.192, 8.2], [-10.928, -8.09, -2.698], [8.297, -8.176, -10.933]], "atoms, Å": [["Si", 1.51, -15.05, -9.51], ["Si", 4.19, -12.21, -6.86], ["Si", 4.13, -12.27, -9.52], ["Si", 6.9, -9.51, -6.83], ["Si", 6.87, -9.54, -9.6], ["Si", -1.18, -15.05, -9.53], ["Si", 1.52, -17.71, -6.78], ["Si", 4.22, -14.86, -4.05], ["Si", 4.2, -14.98, -6.79], ["Si", 6.94, -12.19, -4.1], ["Si", 6.95, -12.23, -6.8], ["Si", -1.21, -17.71, -6.82], ["Si", -1.24, -17.73, -9.49], ["Si", 1.59, -15.03, -6.79], ["Si", 4.17, -17.69, -3.99], ["Si", 7.0, -14.92, -1.32], ["Si", 6.97, -14.95, -4.03], ["Si", 9.69, -12.24, -1.38], ["Si", 9.67, -12.25, -3.95], ["Si", 1.57, -17.6, -4.14], ["Si", 6.91, -17.73, -1.31], ["Si", 4.19, -6.88, -6.83], ["Si", 9.7, -14.96, -1.33], ["Si", 1.53, -20.39, -4.09], ["Si", 4.09, -17.57, -1.42], ["Si", 1.47, -9.51, -6.81], ["Si", -1.26, -15.03, -6.85], ["Si", 1.52, -12.3, -4.08], ["Si", 1.53, -12.26, -6.82], ["Si", 4.25, -9.56, -4.14], ["Si", 4.15, -9.56, -6.85], ["Si", -3.85, -14.98, -6.81], ["Si", -4.0, -15.04, -9.55], ["Si", -0.96, -12.55, -6.63], ["Si", 1.45, -14.91, -4.15], ["Si", 4.25, -12.27, -1.41], ["Si", 4.29, -12.27, -4.14], ["Si", 6.94, -9.53, -1.4], ["Si", 6.96, -9.57, -4.15], ["Si", -1.28, -14.91, -4.13], ["Si", 1.34, -17.44, -1.5], ["Si", 4.2, -15.11, 1.34], ["Si", 4.31, -15.03, -1.41], ["Si", 6.84, -12.21, 1.26], ["Si", 7.02, -12.24, -1.33], ["Si", -1.34, -17.54, -1.47], ["Si", -1.34, -17.55, -4.1], ["Si", 1.44, -14.94, -1.41], ["Si", 7.01, -15.03, 1.36], ["Si", -6.62, -12.54, -6.67], ["Si", 9.19, -12.45, 1.9], ["Si", 1.28, -17.45, 1.42], ["Si", -4.08, -12.15, -6.79], ["Si", -1.39, -9.49, -4.12], ["Si", 1.46, -6.95, -4.13], ["Si", -1.3, -12.18, -4.04], ["Si", 1.6, -9.57, -1.57], ["Si", 1.51, -9.56, -4.12], ["Si", 4.34, -6.82, -1.51], ["Si", 4.15, -6.95, -4.05], ["Si", -4.04, -12.1, -4.22], ["Si", -1.37, -14.86, -1.36], ["Si", 1.65, -12.34, 1.12], ["Si", 1.6, -12.34, -1.47], ["Si", 4.16, -9.45, 1.26], ["Si", 4.26, -9.59, -1.48], ["Si", -4.04, -14.79, -1.44], ["Si", -3.99, -14.85, -4.19], ["Si", -1.34, -12.23, -1.46], ["Si", 1.41, -14.91, 1.22], ["Si", 4.15, -12.34, 4.08], ["Si", 4.28, -12.41, 1.23], ["Si", 6.62, -9.31, 3.99], ["Si", 6.72, -9.34, 1.26], ["Si", -1.36, -14.87, 1.33], ["Si", -6.75, -9.38, -3.93], ["Si", -4.11, -9.4, -4.13], ["Si", -1.26, -6.99, -1.28], ["Si", -1.17, -6.86, -4.11], ["Si", 1.51, -4.18, -1.01], ["Si", -4.06, -12.15, -1.39], ["Si", -1.53, -9.27, 1.74], ["Si", -1.34, -9.59, -1.46], ["Si", 1.96, -6.24, 0.75], ["Si", 1.35, -6.94, -1.49], ["Si", -6.67, -12.16, -1.42], ["Si", -6.86, -12.17, -4.04], ["Si", -4.05, -9.48, -1.35], ["Si", 0.97, -9.04, 4.64], ["Si", 4.27, -6.91, 4.4], ["Si", 4.3, -6.78, 1.03], ["Si", -4.05, -12.23, 1.47], ["Si", -1.26, -14.94, 4.1], ["Si", 4.16, -9.59, 6.93], ["Si", 4.12, -9.51, 4.02], ["Si", -3.99, -14.99, 4.23], ["Si", -3.99, -14.86, 1.42], ["Si", -1.39, -12.31, 4.35], ["Si", -9.54, -9.43, -3.98], ["Si", -6.77, -6.81, -1.26], ["Si", -6.75, -9.49, -1.29], ["Si", 4.26, -15.0, -9.56], ["Si", -3.99, -6.83, -1.27], ["Si", 6.85, -12.28, -9.57], ["Si", -1.13, -4.03, -1.28], ["Si", -9.59, -9.45, -1.34], ["Si", -4.07, -9.57, 1.46], ["Si", 6.78, -14.78, -6.59], ["Si", -1.4, -6.71, 1.46], ["Si", 10.17, -12.88, -6.4], ["Si", 1.52, -17.74, -9.51], ["Si", 4.31, -20.49, -6.61], ["Si", 6.83, -17.6, -3.91], ["Si", 6.79, -17.66, -6.6], ["Si", 9.71, -15.0, -4.11], ["Si", 1.57, -20.43, -6.69], ["Si", -6.58, -12.22, 1.53], ["Si", 4.2, -17.65, -6.7], ["Si", 6.9, -20.49, -3.92], ["Si", 4.11, -9.58, -9.55], ["Si", 9.67, -17.61, -3.9], ["Si", 12.38, -15.03, -1.33], ["Si", 12.43, -15.02, -4.02], ["Si", 4.25, -20.47, -4.01], ["Si", -1.23, -15.04, -12.18], ["Si", 1.37, -12.28, -9.52], ["Cl", 0.31, -20.22, -1.29], ["Cl", -2.31, -12.38, -9.2], ["Cl", -1.21, -10.48, -7.12], ["Cl", 1.03, -4.13, -3.88], ["Cl", -1.84, -18.09, 1.67], ["Cl", 1.75, -14.07, 3.88], ["Cl", -1.15, -11.5, 1.5], ["Cl", 0.65, -9.17, 0.91], ["Cl", -3.78, -3.83, -1.86], ["Cl", 1.24, -10.86, 3.5], ["Cl", 1.47, -4.06, 2.51], ["Cl", 1.7, -7.21, 2.72], ["Ni", 0.16, -16.43, -10.85], ["Ni", 2.81, -13.68, -10.78], ["Ni", 5.52, -10.91, -10.88], ["Ni", 0.2, -19.11, -8.09], ["Ni", 2.91, -16.38, -8.16], ["Ni", 5.48, -13.59, -8.13], ["Ni", 8.13, -10.78, -8.22], ["Ni", 2.92, -19.04, -5.42], ["Ni", 5.48, -16.27, -5.31], ["Ni", 8.29, -13.55, -5.33], ["Ni", 5.55, -19.02, -2.69], ["Ni", 8.3, -16.27, -2.63], ["Ni", 11.05, -13.67, -2.72], ["Ni", -2.63, -13.72, -10.96], ["Ni", -2.57, -16.37, -8.17], ["Ni", 0.25, -13.78, -8.09], ["Ni", 2.78, -10.89, -8.18], ["Ni", 5.48, -8.26, -8.24], ["Ni", 0.11, -16.31, -5.48], ["Ni", 2.89, -13.58, -5.48], ["Ni", 5.55, -10.88, -5.51], ["Ni", 0.13, -18.81, -2.99], ["Ni", 2.82, -16.15, -2.83], ["Ni", 5.66, -13.56, -2.71], ["Ni", 8.28, -10.86, -2.73], ["Ni", 5.69, -16.28, -0.03], ["Ni", 8.37, -13.6, 0.05], ["Ni", -5.32, -13.88, -8.03], ["Ni", 2.45, -18.68, -0.05], ["Ni", -2.6, -13.51, -5.47], ["Ni", 0.21, -10.94, -5.3], ["Ni", 2.86, -8.23, -5.47], ["Ni", -2.74, -16.16, -2.79], ["Ni", 0.08, -13.61, -2.77], ["Ni", 2.94, -10.96, -2.84], ["Ni", 5.65, -8.23, -2.81], ["Ni", -0.01, -16.15, -0.1], ["Ni", 2.97, -13.74, -0.16], ["Ni", 5.56, -10.88, -0.1], ["Ni", 5.61, -13.73, 2.63], ["Ni", 8.03, -10.62, 2.49], ["Ni", -5.53, -10.82, -5.41], ["Ni", -2.75, -8.03, -5.42], ["Ni", -5.31, -13.46, -2.9], ["Ni", -2.78, -10.84, -2.79], ["Ni", 0.08, -8.29, -2.77], ["Ni", 2.8, -5.58, -2.63], ["Ni", -2.78, -13.53, -0.05], ["Ni", 0.25, -10.98, -0.35], ["Ni", 2.98, -8.14, -0.31], ["Ni", -2.74, -16.25, 2.8], ["Ni", -0.03, -13.61, 2.62], ["Ni", 3.16, -11.03, 2.53], ["Ni", 5.42, -7.87, 2.65], ["Ni", 5.51, -10.73, 5.54], ["Ni", -8.1, -10.72, -2.67], ["Ni", -5.42, -8.12, -2.61], ["Ni", -2.37, -5.53, -2.55], ["Ni", -5.38, -10.84, 0.05], ["Ni", -2.66, -8.29, 0.08], ["Ni", -0.05, -5.53, 0.02], ["Ni", -5.3, -13.6, 2.95], ["Ni", -2.83, -10.88, 3.0], ["Ni", -0.34, -7.96, 3.12], ["Ni", 3.42, -5.62, 2.81], ["Ni", -2.69, -13.75, 5.64], ["Ni", -0.22, -10.75, 5.77], ["Ni", 2.85, -8.29, 5.61], ["Ni", 8.26, -8.15, -10.88]]}, "notes_on_the_results": {"doubts": ["In the relaxation up to 16 of a cell's atoms on sites moved by over 0.6 Å, so many of its defects may have changed their form, and the name says only how they began."]}, "run_times": ["relaxations with the learned potential PET-MAD, and not DFT, 4 runs (207 atoms): 50 to 113 s each on 4 vCPUs (AMD EPYC, Intel Xeon).", "PBEsol test for moments, in VASP, 4 runs (207 atoms): 1,193 to 1,888 s each on 32 vCPUs (AMD EPYC, Intel Xeon).", "PBEsol relaxation, in VASP, 12 runs (207 atoms): 428 to 6,542 s each on 32 vCPUs (AMD EPYC, Intel Xeon).", "r²SCAN single point with optical matrix elements, in VASP, 6 runs (207 atoms): 1,593 to 3,221 s each on 32 vCPUs (AMD EPYC, Intel Xeon).", "PBEsol single point with optical matrix elements, in VASP, 6 runs (207 atoms): 1,306 to 2,441 s each on 32 vCPUs (AMD EPYC, Intel Xeon).", "LDA single point with optical matrix elements, in VASP, 6 runs (207 atoms): 1,118 to 2,883 s each on 32 vCPUs (AMD EPYC, Intel Xeon)."]}